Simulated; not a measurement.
{"formula": "MgPdPt2O6", "space_group": "Cmmm", "property": "orbital make-up of the electronic states", "method": {"name": "r²SCAN, with Löwdin's projections of the states", "program": "our DFT code", "known_error": "In our tests on 61 crystals, our DFT code and VASP agreed within 0.05 eV on a centre and 1 point on a share nine times in ten, but another choice of orbitals often changes a share by 10 to 60% of itself, and typically moves a centre by 0.1 eV, or by 0.3 for an early metal's d and 0.7 for a metal's p."}, "notes": ["Our DFT code projects the states on free atoms' orbitals, made orthogonal by Löwdin's method, and our own script averages over energy, so counts and shares are approximate.", "A shell's centre is the mean energy of the middle 80% of its filled states, over all its element's atoms, and its marks are the means around their 10% and 90% points. Its count includes its share of the bonds, so a formally empty shell has one too.", "What a shell has below the lowest energy that is counted, as in the 2s bands of N, O and F, is left out, so its count can be short.", "Energies are from the valence-band top, and states are counted down to −12 eV. A shell may have gaps between its marks, so its centre is a mean and needn't be a level. Weight in a distant band can pull a mark far out, and the centre too.", "The shares of the highest filled and the lowest empty state are means over any states that are degenerate with them. Those within 0.3 eV can differ, since a flatter band nearby can outweigh that state.", "The rest of the states lies in shells that aren't named, such as most elements' outer s, or in no orbital, as between the atoms. Most metals' empty p shells aren't projected on, so their neighbours' counts and shares take in part of that weight.", "These states are calculated without spin–orbit coupling, which would split Pt 5d."], "caution": "The crystal's structure or ground state is in some doubt; see the notes after the results.", "values": {"filled_shells": {"Pd 4d": {"electrons_per_atom": 8.5, "centre_eV": -2.64, "lower_mark_eV": -6.7, "upper_mark_eV": -0.9}, "Pt 5d": {"electrons_per_atom": 7.7, "centre_eV": -4.3, "lower_mark_eV": -7.8, "upper_mark_eV": -1.4}, "O 2p": {"electrons_per_atom": 4.9, "centre_eV": -4.73, "lower_mark_eV": -7.8, "upper_mark_eV": -1.6}}, "shares_within_0.3_eV_of_the_valence_band_top_percent": {"Pd 4d": 66, "O 2p": 19, "Pt 5d": 7, "the rest": 8}, "shares_within_0.3_eV_of_the_conduction_band_bottom_percent": {"Pt 5d": 43, "O 2p": 31, "Pd 4d": 13, "the rest": 13}, "shares_of_the_highest_filled_state_percent": {"Pd 4d": 62, "O 2p": 22, "Pt 5d": 9, "the rest": 8}, "shares_of_the_lowest_empty_state_percent": {"Pt 5d": 43, "O 2p": 30, "Pd 4d": 15, "the rest": 12}}, "structure": {"cell": {"a": 7.079, "b": 9.92, "c": 3.17}, "sites": [["Mg", "2a", 0, 0, 0], ["Pd", "2b", 0.5, 0, 0], ["Pt", "4f", 0.25, 0.25, 0.5], ["O", "4j", 0, 0.1482, 0.5], ["O", "8p", 0.2125, 0.3723, 0]], "relaxed_in": "r²SCAN", "starting_structure": "a calculated one from the Open Quantum Materials Database"}, "ground_state": {"method": "r²SCAN", "program": "our DFT code", "energy_above_hull_meV_per_atom": 0, "magnetic_order": "none"}, "notes_on_the_results": {"notes": ["The remaining notes are on the crystal's structure and ground state.", "In our tests on compounds of Rh, Ir, Pd, Pt or Au with oxygen or a halogen, so narrow a gap in r²SCAN was typically 45 to 65% narrower than HSE06's, which may itself be too wide."]}, "run_times": {"this_property": ["Our DFT code, r²SCAN single point with density of states (10 atoms, 225 k-points, 1,800-point k-mesh for the density of states): 29 s on 16 vCPUs (Intel Xeon)."]}}